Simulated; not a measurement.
{"formula": "CdMnSe2", "space_group": "P3m1", "property": "altermagnetism and spin splitting", "method": {"name": "r²SCAN+rVV10", "program": "dft", "known_error": "Its classing of a given order agreed with a second analysis for all 137 antiferromagnets in our tests, so it is as sure as the calculated order and structure."}, "notes": ["These values belong to the calculated collinear order, which may well not be the real one, and another order would have others.", "The remaining notes are on the crystal's structure and ground state.", "Without a U, the gap in r²SCAN+rVV10 of a compound with moments on an open d shell can be several times too narrow.", "r²SCAN+rVV10 can choose the wrong magnetic order, or give one to a crystal that really has none."], "caution": "The crystal's structure or ground state is in some doubt; see the notes after the results.", "structure": {"cell": {"a": 4.215, "c": 6.898}, "sites": [["Cd", "1a", 0, 0, 0], ["Mn", "1b", "1/3", "2/3", 0.4915], ["Se", "1a", 0, 0, 0.3829], ["Se", "1b", "1/3", "2/3", 0.8577]], "relaxed_in": "r²SCAN+rVV10", "starting_structure": "a calculated one from the Materials Project"}, "values": {"is_altermagnet": false, "largest_spin_moment_within_a_sphere_μB": 4.28}, "ground_state": {"method": "r²SCAN+rVV10", "program": "dft", "energy_above_hull_meV_per_atom": 23, "magnetic_order": "antiferromagnetic"}, "notes_on_the_results": {"notes": ["In the calculated order, spins are opposed in 2/3 of the Mn–Mn pairs at 4.22 Å. The real crystal's pattern can be another.", "It isn't an altermagnet, since a translation takes one spin's atoms to the other's, which makes the two spins' bands the same at every k-point. None of the orders that were searched is one.", "The remaining notes are on the crystal's structure and ground state.", "A non-collinear magnetic order, of which none was calculated, is likely to be lower.", "In its magnetic order, a distortion strains the crystal by up to 0.2%, which is averaged out in the structure that is given."]}}